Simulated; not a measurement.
{"formula": "La4RuPt", "space_group": "C2/c", "property": "orbital make-up of the electronic states", "method": {"name": "r²SCAN, with Löwdin's projections of the states", "program": "our DFT code", "known_error": "In our tests on 61 crystals, our DFT code and VASP agreed within 0.05 eV on a centre and 1 point on a share nine times in ten, but another choice of orbitals often changes a share by 10 to 60% of itself, and typically moves a centre by 0.1 eV, or by 0.3 for an early metal's d and 0.7 for a metal's p."}, "notes": ["Our DFT code projects the states on free atoms' orbitals, made orthogonal by Löwdin's method, and our own script averages over energy, so counts and shares are approximate.", "A shell's centre is the mean energy of the middle 80% of its filled states, over all its element's atoms, and its marks are the means around their 10% and 90% points. Its count includes its share of the bonds, so a formally empty shell has one too.", "Energies are from the Fermi level, and states are counted down to −12 eV, or −17 for La 5d. A shell may have gaps between its marks, so its centre is a mean and needn't be a level. Weight in a distant band can pull a mark far out, and the centre too.", "Densities of states are of both spins, and are converged to about 5%, except beside narrow peaks and in dips. Those at the Fermi level are averaged over about 0.1 eV, so beside a steep edge they take in its tail.", "The rest of the states lies in shells that aren't named, such as most elements' outer s, or in no orbital, as between the atoms. Most metals' empty p shells aren't projected on, so their neighbours' counts and shares take in part of that weight.", "The d shell of La is wide enough to take in part of the neighbours' states, so its weight in the filled states and at the Fermi level can be too high.", "The f shell of La is empty in the free atom, so its count is mixed in from other states, and its weight in the filled states and at the Fermi level depends much on the projection.", "These states are calculated without spin–orbit coupling, which would split Pt 5d."], "caution": "The crystal's structure or ground state is in some doubt; see the notes after the results.", "structure": {"cell": {"a": 8.694, "b": 15.562, "c": 7.13, "beta": 127.06}, "sites": [["La", "8f", 0.2209, 0.199, 0.2265], ["La", "8f", 0.2492, 0.0497, 0.7418], ["Ru", "4e", 0, 0.0935, 0.25], ["Pt", "4e", 0, 0.5861, 0.25]], "relaxed_in": "r²SCAN", "starting_structure": "a calculated one from the Alexandria database"}, "values": {"filled_shells": {"La 5d": {"electrons_per_atom": 2.1, "centre_eV": -1.85, "lower_mark_eV": -3.9, "upper_mark_eV": -0.2}, "La 4f": {"electrons_per_atom": 0.2, "centre_eV": -2.08, "lower_mark_eV": -3.8, "upper_mark_eV": -0.2}, "Ru 4d": {"electrons_per_atom": 7.4, "centre_eV": -2.36, "lower_mark_eV": -2.7, "upper_mark_eV": -1.8}, "Pt 5d": {"electrons_per_atom": 8.8, "centre_eV": -3.83, "lower_mark_eV": -4.1, "upper_mark_eV": -3.4}}, "states_at_the_fermi_level_per_eV_per_atom": 0.93, "mean_states_per_eV_per_atom_in_ranges_from_the_fermi_level": {"−1.5 to 0 eV": 0.67, "−0.3 to 0 eV": 0.86, "0 to 0.3 eV": 0.98, "0 to 1.5 eV": 1.29}, "shares_at_the_fermi_level_percent": {"La 5d": 71, "La 4f": 7, "Ru 4d": 4, "Pt 5d": 2, "the rest": 17}, "states_at_the_fermi_level_per_eV_per_atom_of_its_element": {"La 5d": 0.99, "La 4f": 0.091, "Ru 4d": 0.25, "Pt 5d": 0.085}}, "ground_state": {"method": "r²SCAN", "program": "our DFT code", "energy_above_hull_meV_per_atom": 41, "magnetic_order": "none"}, "notes_on_the_results": {"notes": ["Within 1.5 eV of the Fermi level the density of states, per eV and atom and averaged over about 0.1 eV, is highest (1.66) at +1.35 eV. Within 1.5 eV of the Fermi level it is lowest (0.45) at −0.45 eV.", "The remaining notes are on the crystal's structure and ground state.", "Started from a learned potential's guess instead, DFT relaxes the crystal into another form, with space group Fddd and 30.59 Å³ per atom, which is 20 meV per atom lower, and which the energy above the hull doesn't count."]}, "run_times": {"this_property": ["Our DFT code, r²SCAN single point with density of states (12 atoms, 6×6×6 k-mesh, 11×11×11 k-mesh for the density of states): 3.7 min on 16 vCPUs (Intel Xeon)."]}}